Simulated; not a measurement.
{"formula": "YPd3O6", "space_group": "Cmmm", "property": "Bader charges", "method": {"name": "r²SCAN, with Bader's analysis of the density", "program": "our DFT code", "known_error": "In our tests on over 100 crystals, our DFT code's and VASP's mean charges of an element differed by 0.01 e in the median, and by about 0.3 e at most, in perchlorates, where our DFT code's match a calculation with all the electrons."}, "notes": ["Sites are numbered by element in the order of the structure's list, and are given only where an element's atoms differ by 0.05 e or more.", "A Bader charge is not an oxidation state: in a salt it's usually smaller, and in an alloy it also counts how the atoms share the space.", "Our own script averages the atoms' charges, and gives any maximum of the density on a bond between two like atoms of a non-metal or metalloid to those atoms.", "Electrons between the atoms, as in an electride, count as an atom's unless the density has a maximum there.", "The remaining notes are on the crystal's structure and ground state.", "Without a U, r²SCAN can turn an insulating oxide or halide with moments into a metal.", "r²SCAN can give a metal moments that are too large, or that the real one lacks, and can choose the wrong order."], "values": {"mean_charges_e": {"Y": 2.27, "Pd": 1.22, "O": -0.99}, "charges_of_unlike_sites_e": {"Pd1": 0.98, "Pd2": 1.35, "O1": -1.09, "O2": -0.94}, "mean_basin_volumes_Å3": {"Y": 12.0, "Pd": 13.9, "O": 11.1}}, "structure": {"cell": {"a": 7.048, "b": 10.047, "c": 3.395}, "sites": [["Y", "2a", 0, 0, 0], ["Pd", "2b", 0.5, 0, 0], ["Pd", "4f", 0.25, 0.25, 0.5], ["O", "4j", 0, 0.1537, 0.5], ["O", "8p", 0.2092, 0.3702, 0]], "relaxed_in": "r²SCAN", "starting_structure": "a calculated one from the Alexandria database"}, "ground_state": {"method": "r²SCAN", "program": "our DFT code", "energy_above_hull_meV_per_atom": 42, "magnetic_order": "antiferromagnetic"}, "run_times": {"this_property": ["Our DFT code, r²SCAN single point with Bader charges (20 atoms, 396 k-points, spin-polarised): 55 s on 16 vCPUs (AMD EPYC)."]}}